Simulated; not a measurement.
{"material": "amorphous SiO₂/largely crystalline HfO₂ with an oxide layer of 50% Be and 50% Y", "family": "dipole layers between amorphous silica and largely crystalline hafnia", "design": {"dopant": "Be", "codopant": "Y", "share": 50}, "added_cations_1e14_per_cm2": {"Be": 3.63, "Y": 3.63}, "method": "Learned potentials made this structure. NEP89 quenched the two films, and PET-MAD relaxed them, and then, with every mass set to 25 u, melted the middle of the stack at 5000 K, held it at 3200 K for 4.5 ps, cooled it to 1400 K in 9 ps and then to 100 K, and relaxed it. r²SCAN at 500 eV (PAW, Γ point, dipole correction) then relaxed it for up to 12 steps, towards 0.12 eV/Å. Atoms tagged 0 stayed where the potentials put them, and those tagged 2 moved as one body. The undoped stacks' and crystalline oxides' values were calculated beforehand in the DFT code, with the same PAW files. A threshold shift is the vacuum step of a blank, which is the same stack with a layer of HfO₂, less this stack's.", "check_against_measurements": "This method missed its check: for six elements, differences between mean shifts were 0.32 V off, where 0.25 was allowed and predicting no change gives 0.44. That supports a large change's direction, and not its size. The other quantities are unchecked. No measured shift was compared for Be. Measured with Y alone, in other stacks: −0.14 V for 0.1 nm of its oxide, and −0.22 V for 0.7 nm (Zheng et al., IEEE Transactions on Electron Devices, 2022).", "limits": "There is no silicon channel, gate metal or fixed charge, and the layer was put at the interface by hand. The potentials have no explicit long-range electrostatics. PET-MAD's energies favour large dipoles more than r²SCAN's do, so it probably exaggerates differences between layers. The slab's free faces can set its gap. The melt's height is fixed by an assumed volume for each oxide, which the added thickness mostly repeats.", "note": "This is one small glass. Its step scatters from glass to glass by 0.6 to 1.2 V, depending on the layer, so only the mean of many is a prediction. A state's shares are as the DFT code divides it among the atoms, and another division would give other shares.", "zero_of_the_shifts": "The blank only adds HfO₂ to HfO₂, which should shift nothing, yet its vacuum step lies 0.26 ± 0.05 V from that of the stack with no layer, for an unknown cause. So the zero of these shifts is unsure by about that much, and those from the blank were mostly more negative than the measured ones. This layer's mean shift is negative from the blank and positive from the stack with no layer, so the calculation doesn't show which way it moves a threshold.", "threshold_shift_of_all_cells_V": {"mean": -0.148, "standard_error": 0.07, "cells": 128, "mean_from_the_stack_with_no_layer": 0.117}, "r2SCAN": {"vacuum_step_hafnia_less_silica_eV": -1.406, "slab_gap_eV": 4.355, "highest_filled_state_shares": {"Si": 0.0, "O": 0.96, "Hf": 0.04, "Y": 0.0, "Be": 0.0}, "lowest_empty_state_shares": {"Si": 0.01, "O": 0.44, "Hf": 0.5, "Y": 0.04, "Be": 0.01}, "threshold_shift_V": -0.676, "largest_force_left_eV_per_angstrom": 0.057, "dopants": {"Be": {"effective_coordination_number": 3.17, "oxygen_bond_angstrom": 1.572, "share_of_its_oxygens_on_Si": 0.58, "share_of_its_oxygens_on_Hf": 0.67}, "Y": {"effective_coordination_number": 4.63, "oxygen_bond_angstrom": 2.245, "share_of_its_oxygens_on_Si": 0.65, "share_of_its_oxygens_on_Hf": 0.5}}, "Si_O_Si_bridges": 38, "oxygens_on_one_Si": 20, "O_O_bonds": 0}, "structure_from_the_learned_potentials": {"cell_angstrom": [10.5, 10.5, 28.0], "elements": "Si Si Si O O Si O Si O O O O O Si O Si O Si O O O Si O O Si O O O O O Si Si Si O Si Si O Si O O O O Si O Si O O O O O Si Si O O O Si Si O O O Si O O Si O O O O O O O O Hf O O O Hf O O O O O O O O O O O Hf Hf O O O O Hf O Hf Hf Hf Hf Hf O O O O Hf O Hf O Hf Hf O O O O Hf O O Hf O Hf Hf Hf O O Hf Hf O Hf Hf O O O O Hf O O O O O O O O O Y O Be O O O Be Be Y O Y O O O O O Y Be", "tags": "100000100111101010100010000011111100110000011010001111111110111101101000122212212212222111111221112121211212122211211122211221112212212111221221111111111111111111", "positions_angstrom": [[4.419, 6.088, 11.867], [4.351, 6.326, 8.628], [2.448, 8.462, 7.779], [2.838, 4.144, 5.939], [7.627, 9.33, 5.081], [5.653, 1.527, 7.528], [5.143, 0.772, 8.829], [7.677, 0.293, 5.776], [6.146, 0.677, 6.209], [4.364, 2.732, 11.263], [5.787, 5.27, 12.014], [4.035, 6.302, 10.286], [7.678, 7.532, 12.03], [7.079, 5.138, 5.881], [3.249, 5.458, 12.878], [1.261, 4.443, 6.189], [2.396, 3.721, 9.848], [0.442, 7.311, 6.13], [4.388, 9.441, 10.53], [1.574, 8.473, 6.396], [0.241, 3.421, 5.388], [9.214, 2.897, 5.704], [1.662, 2.412, 11.928], [8.537, 1.519, 5.045], [8.112, 7.9, 5.711], [5.745, 7.101, 8.47], [7.882, 7.853, 7.332], [10.353, 6.924, 7.58], [10.366, 3.665, 10.41], [7.202, 0.348, 11.088], [0.244, 7.308, 9.168], [8.213, 1.547, 10.928], [9.299, 7.744, 11.861], [0.835, 5.952, 9.836], [7.291, 6.694, 8.321], [4.309, 4.074, 6.618], [2.671, 8.806, 14.076], [4.235, 8.626, 13.882], [3.362, 9.729, 8.127], [4.557, 2.524, 6.93], [8.149, 4.062, 5.32], [8.451, 0.153, 7.193], [8.473, 1.536, 8.062], [9.781, 7.976, 10.31], [3.88, 10.482, 9.455], [7.405, 5.312, 7.473], [1.419, 8.399, 9.026], [3.285, 7.091, 7.693], [7.002, 2.208, 8.132], [9.685, 7.836, 5.277], [1.592, 9.153, 15.265], [0.103, 2.811, 11.824], [7.928, 6.278, 9.704], [5.963, 2.083, 13.158], [2.517, 5.802, 15.564], [3.481, 5.082, 14.456], [2.877, 2.469, 10.785], [9.019, 1.347, 9.537], [0.595, 7.885, 15.439], [4.376, 4.826, 8.052], [6.058, 0.635, 13.962], [9.508, 1.609, 11.952], [7.308, 2.936, 11.099], [1.005, 4.403, 9.423], [0.984, 4.418, 7.808], [9.763, 8.948, 12.806], [2.783, 1.061, 9.979], [9.368, 2.627, 7.302], [7.508, 4.257, 14.709], [7.318, 6.586, 5.147], [1.026, 5.926, 5.551], [5.529, 4.662, 5.692], [9.564, 1.356, 17.397], [3.808, 6.405, 21.133], [6.295, 1.159, 22.892], [3.808, 9.905, 21.134], [6.495, 2.938, 18.808], [6.338, 6.406, 20.935], [1.09, 6.401, 20.956], [5.175, 4.668, 19.235], [6.294, 4.657, 22.889], [3.496, 1.152, 22.952], [4.96, 10.025, 13.364], [8.735, 8.153, 22.955], [1.05, 4.652, 22.912], [6.295, 8.162, 22.885], [9.064, 2.898, 21.14], [2.443, 9.393, 16.674], [1.368, 9.689, 18.705], [1.263, 6.219, 18.918], [2.553, 7.884, 18.66], [5.366, 1.272, 19.348], [3.631, 3.499, 14.863], [6.337, 9.912, 20.931], [2.347, 6.403, 22.535], [7.782, 8.365, 18.653], [9.27, 3.585, 15.257], [9.358, 7.903, 17.333], [10.182, 1.15, 21.435], [4.199, 8.388, 17.373], [7.588, 9.904, 22.52], [2.469, 0.844, 18.845], [1.092, 9.904, 20.954], [7.688, 4.64, 19.129], [7.958, 6.355, 17.144], [2.346, 2.901, 22.535], [8.881, 3.463, 17.215], [10.179, 4.65, 21.438], [5.375, 9.874, 17.319], [7.588, 6.403, 22.522], [2.347, 9.903, 22.536], [9.064, 9.901, 21.138], [10.5, 8.036, 19.251], [9.108, 1.519, 15.353], [6.339, 2.902, 20.932], [1.532, 2.569, 18.894], [7.419, 10.343, 13.707], [5.238, 8.182, 19.28], [7.587, 2.9, 22.521], [3.495, 8.153, 22.952], [4.926, 4.655, 21.416], [9.264, 9.932, 14.431], [6.678, 6.477, 18.836], [1.092, 2.897, 20.953], [3.81, 2.904, 21.136], [6.518, 10.07, 18.856], [5.682, 3.21, 14.947], [9.779, 6.24, 12.345], [4.925, 8.156, 21.414], [4.927, 1.155, 21.415], [10.217, 9.879, 17.422], [1.051, 8.154, 22.912], [8.734, 4.65, 22.953], [5.318, 6.608, 17.276], [10.18, 8.153, 21.437], [2.384, 4.515, 18.584], [10.418, 1.257, 19.311], [7.73, 1.206, 18.339], [1.051, 1.154, 22.912], [8.737, 1.149, 22.954], [5.062, 5.382, 14.901], [9.065, 6.402, 21.143], [3.494, 4.654, 22.95], [0.249, 6.347, 17.25], [7.85, 5.15, 11.438], [5.779, 1.244, 15.41], [0.862, 6.313, 15.717], [8.397, 8.524, 15.606], [10.344, 4.654, 19.313], [5.703, 3.376, 16.98], [10.325, 5.29, 13.384], [9.059, 4.418, 18.458], [6.2, 9.111, 11.519], [4.922, 8.153, 15.266], [4.065, 4.776, 17.277], [10.39, 5.292, 14.918], [4.661, 7.596, 12.645], [10.088, 3.77, 13.06], [0.686, 10.396, 14.837], [0.731, 2.445, 17.123], [6.755, 6.742, 15.394], [5.801, 2.637, 11.679]]}, "structure_after_r2SCAN": {"cell_angstrom": [10.5, 10.5, 28.0], "elements": "Si Si Si O O Si O Si O O O O O Si O Si O Si O O O Si O O Si O O O O O Si Si Si O Si Si O Si O O O O Si O Si O O O O O Si Si O O O Si Si O O O Si O O Si O O O O O O O O Hf O O O Hf O O O O O O O O O O O Hf Hf O O O O Hf O Hf Hf Hf Hf Hf O O O O Hf O Hf O Hf Hf O O O O Hf O O Hf O Hf Hf Hf O O Hf Hf O Hf Hf O O O O Hf O O O O O O O O O Y O Be O O O Be Be Y O Y O O O O O Y Be", "tags": "100000100111101010100010000011111100110000011010001111111110111101101000122212212212222111111221112121211212122211211122211221112212212111221221111111111111111111", "positions_angstrom": [[4.668, 5.999, 11.77], [4.351, 6.326, 8.628], [2.448, 8.462, 7.779], [2.838, 4.144, 5.939], [7.627, 9.33, 5.081], [5.653, 1.527, 7.528], [5.204, 0.716, 8.81], [7.677, 0.293, 5.776], [6.146, 0.677, 6.209], [4.508, 2.774, 11.115], [6.006, 5.102, 11.798], [4.093, 6.242, 10.264], [7.943, 7.472, 12.31], [7.079, 5.138, 5.881], [3.555, 5.414, 12.837], [1.261, 4.443, 6.189], [2.461, 3.63, 9.757], [0.442, 7.311, 6.13], [4.559, 9.315, 10.442], [1.574, 8.473, 6.396], [0.241, 3.421, 5.388], [9.214, 2.897, 5.704], [1.824, 2.397, 11.892], [8.537, 1.519, 5.045], [8.112, 7.9, 5.711], [5.745, 7.101, 8.47], [7.882, 7.853, 7.332], [10.353, 6.924, 7.58], [10.453, 3.654, 10.414], [7.391, 0.217, 10.995], [0.292, 7.276, 9.158], [8.369, 1.463, 10.894], [9.54, 7.689, 11.916], [0.937, 5.931, 9.806], [7.291, 6.694, 8.321], [4.309, 4.074, 6.618], [3.112, 8.827, 13.821], [4.675, 8.627, 13.624], [3.362, 9.729, 8.127], [4.557, 2.524, 6.93], [8.149, 4.062, 5.32], [8.451, 0.153, 7.193], [8.473, 1.536, 8.062], [9.792, 7.888, 10.294], [3.97, 10.403, 9.456], [7.405, 5.312, 7.473], [1.433, 8.396, 9.033], [3.285, 7.091, 7.693], [7.002, 2.208, 8.132], [9.685, 7.836, 5.277], [2.061, 9.213, 15.028], [0.262, 2.762, 11.797], [7.817, 6.424, 9.786], [6.183, 2.145, 12.962], [3.066, 5.953, 15.508], [3.945, 5.137, 14.402], [3.014, 2.434, 10.732], [9.14, 1.314, 9.481], [1.094, 7.934, 15.302], [4.376, 4.826, 8.052], [6.419, 0.68, 13.714], [9.688, 1.537, 11.906], [7.517, 2.887, 10.986], [1.086, 4.373, 9.407], [0.984, 4.418, 7.808], [10.159, 8.928, 12.684], [2.907, 0.97, 10.046], [9.368, 2.627, 7.302], [8.007, 4.299, 14.588], [7.318, 6.586, 5.147], [1.026, 5.926, 5.551], [5.529, 4.662, 5.692], [10.039, 1.372, 17.22], [4.416, 6.528, 20.876], [6.904, 1.282, 22.636], [4.416, 10.028, 20.878], [7.194, 3.061, 18.547], [6.946, 6.528, 20.679], [1.699, 6.524, 20.7], [5.793, 4.764, 19.003], [6.903, 4.779, 22.633], [4.104, 1.274, 22.696], [5.454, 9.971, 13.083], [9.343, 8.276, 22.699], [1.658, 4.775, 22.656], [6.904, 8.284, 22.629], [9.673, 3.021, 20.884], [2.964, 9.468, 16.4], [1.972, 9.821, 18.424], [1.842, 6.377, 18.668], [3.132, 7.985, 18.399], [5.963, 1.397, 19.094], [4.103, 3.59, 14.924], [6.945, 10.035, 20.675], [2.955, 6.525, 22.279], [8.344, 8.47, 18.389], [9.802, 3.659, 15.271], [9.911, 7.999, 17.06], [10.791, 1.273, 21.179], [4.735, 8.43, 17.063], [8.196, 10.026, 22.264], [2.873, 1.087, 18.445], [1.7, 10.026, 20.698], [8.287, 4.873, 19.004], [8.514, 6.467, 16.827], [2.955, 3.024, 22.279], [9.111, 3.453, 17.226], [10.788, 4.773, 21.182], [5.849, 9.944, 17.047], [8.196, 6.526, 22.266], [2.955, 10.025, 22.28], [9.673, 10.024, 20.882], [11.091, 8.151, 18.995], [9.59, 1.636, 15.197], [6.948, 3.024, 20.676], [1.924, 2.835, 18.574], [7.881, 10.587, 13.556], [5.8, 8.277, 19.02], [8.196, 3.022, 22.265], [4.103, 8.275, 22.695], [5.534, 4.778, 21.16], [9.691, 10.121, 14.189], [7.264, 6.621, 18.57], [1.7, 3.019, 20.697], [4.419, 3.026, 20.88], [6.99, 10.149, 18.594], [6.166, 3.246, 14.792], [10.06, 6.178, 12.283], [5.534, 8.279, 21.158], [5.536, 1.278, 21.159], [10.814, 9.987, 17.216], [1.659, 8.277, 22.656], [9.342, 4.772, 22.697], [5.896, 6.687, 17.011], [10.789, 8.276, 21.181], [2.943, 4.656, 18.372], [10.896, 1.465, 19.067], [8.255, 1.173, 18.089], [1.66, 1.277, 22.656], [9.346, 1.272, 22.698], [5.563, 5.434, 14.643], [9.673, 6.525, 20.887], [4.102, 4.777, 22.694], [0.734, 6.379, 17.065], [8.114, 5.058, 11.393], [6.152, 1.27, 15.18], [1.401, 6.364, 15.564], [8.922, 8.734, 15.413], [10.945, 4.677, 19.063], [6.268, 3.412, 16.793], [10.696, 5.241, 13.278], [9.591, 4.511, 18.318], [6.507, 8.849, 11.067], [5.387, 8.176, 15.0], [4.67, 4.838, 17.13], [10.984, 5.299, 14.765], [5.04, 7.512, 12.44], [10.32, 3.731, 13.03], [1.154, 10.453, 14.593], [0.981, 2.807, 16.809], [7.288, 6.828, 15.068], [5.956, 2.766, 11.535]]}, "run_times": ["melt and quench of 2 cells with the learned potential PET-MAD, 64 runs (162 atoms): 2,547 to 5,842 s each on 4 vCPUs (AMD EPYC, Intel Xeon).", "r²SCAN relaxation, 128 runs (162 atoms): 96 to 943 s each on 16 vCPUs (AMD EPYC, Intel Xeon).", "HSE06 single point, 4 runs (162 atoms): 410 to 901 s each on 16 vCPUs (AMD EPYC, Intel Xeon)."]}